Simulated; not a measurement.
{"formula": "Sc7Rh2Se2", "space_group": "Imm2", "property": "optical response and colour of a metal", "method": {"name": "r²SCAN", "program": "dft", "known_error": "In our tests on 21 metals, its reflectance near 633 nm missed the measured one by 4 percentage points in the median, but by 19 to 28 in copper, TiN and AuAl₂, and in an earlier test by 38 in VN."}, "notes": ["The spectrum is that of independent particles, without local fields or spin–orbit coupling. The free electrons' damping isn't calculated, but taken as 0.1 eV. The transitions between bands are smeared by 0.1 eV, and their lifetimes, which would smooth peaks and dips, are left out.", "A reflectance is a flat surface's at normal incidence, and the colour is that of its mirror reflection in daylight. They and ε are means over polarisations. The film is free-standing and has that mean ε, and the sunlight is AM1.5G. The sphere is far smaller than the wavelength, and a value for a range is a mean over photon energy. The dip is the lowest clear local minimum from 390 to 750 nm, and its place is only rough.", "The lowest plasmon is taken as the first energy at which ε₁ rises through zero with an ε₂ under 2, or under 5 if that zero is sharp. The strongest peak of energy loss can lie far higher. Over 8 eV ε₁ often grazes zero, so the plasmon can be many eV wide, and another zero could have counted. Its energy hasn't been tested against measurement."], "structure": {"cell": {"a": 3.655, "b": 14.118, "c": 8.634}, "sites": [["Sc", "2a", 0, 0, 0], ["Sc", "4d", 0, 0.1235, 0.4091], ["Sc", "4d", 0, 0.3182, 0.6261], ["Sc", "4d", 0, 0.3607, 0.2552], ["Rh", "4d", 0, 0.2383, 0.9331], ["Se", "2a", 0, 0, 0.6584], ["Se", "2b", 0, 0.5, 0.7557]], "relaxed_in": "r²SCAN", "starting_structure": "a calculated one, made by putting other elements into a structure from the Materials Project or the Crystallography Open Database and relaxing it with the learned potential PET-OMat"}, "values": {"unscreened_plasma_energy_of_free_electrons_eV": 1.5, "least_unscreened_plasma_energy_over_polarisations_eV": 1.05, "polarisation_of_plasmon_and_onset": "along a", "lowest_plasmon_eV": 15.49, "interband_onset_eV": null, "reflectance_percent": {"450 nm": 35, "550 nm": 40, "633 nm": 47, "650 nm": 49}, "permittivity_at_633_nm": {"ε1": -0.55, "ε2": 12}, "dip_in_reflectance": {"wavelength_nm": 470, "reflectance_percent": 33}, "interband_ε2": {"0.5 eV": 53, "0.75 eV": 41, "1 eV": 35, "1.25 eV": 27, "1.5 eV": 18, "2 eV": 12, "3 eV": 11, "5 eV": 7.5}, "plasmonic_quality_−ε1/ε2_at_633_nm": 0.05, "colour_CIELAB": {"L*": 70, "a*": 5, "b*": 7, "C*": 8}, "sunlight_absorbed_by_an_opaque_piece_percent": 50, "daylight_through_a_10_nm_film_percent": 41, "width_of_hyperbolic_range_eV": 0.0, "absorption_of_a_small_sphere_in_water_um2_per_um3": {"400 to 700 nm": 17, "700 to 1350 nm": 6.3}, "mean_interband_ε2_from_800_to_2500_nm": 34}, "ground_state": {"method": "r²SCAN", "program": "dft", "energy_above_hull_meV_per_atom": 0, "magnetic_order": "none"}, "notes_on_the_results": {"notes": ["The free electrons' plasma energy is 1.50 eV (2.1 along a, 1.0 along b and 1.1 along c). The plasmon is given for light polarised along a, where the crystal conducts best. That polarisation's ε₁ first rises through zero at 0.32 eV, but with an ε₂ of 62 that is too damped to count as a plasmon. The lowest zero that is sharp, or has little loss, is the plasmon at 15.49 eV.", "Up to 8 eV, the mean ε₂ of the transitions between bands has a local peak of 13 at 3.5 eV. For light polarised along a, the ε₂ of the transitions between bands is already over 1 at 0.3 eV, the lowest energy that is looked at, so no onset is given. A clear window, in which it stays under 1 just above the plasmon, is looked for only where the plasmon lies under 5 eV.", "At 633 nm, by axis, ε is −3.7 + 11i along a, 2.8 + 12i along b and −0.75 + 13i along c. Depending on the polarisation, it reflects 52% along a, 41% along b and 48% along c, a contrast of 11 points.", "Between 0.5 and 5 eV, a small sphere of it in water absorbs with its most prominent peak at 2.36 eV, where its cross-section for each volume is 20 μm² per μm³ and ε is 0.97 + 7.8i for the polarisation that absorbs most. By 5 eV that cross-section has risen further, to 65. The sphere's plasmon needs ε₁ near −3.5 and a small ε₂.", "From 0.92 eV to 2.25 eV, ε₁ is negative for one polarisation and positive for another, and that is the widest of several such stretches. But to count as hyperbolic it has to be larger in size than ε₂ in both, and no such range is 0.05 eV wide. Within that stretch it comes nearest at 1.64 eV, where ε is −6.8 + 17i along a, 5.8 + 15i along b and 0.13 + 16i along c."]}, "run_times": {"this_property": ["r²SCAN single point with independent-particle optics (11 atoms, 288 k-points, 72-point k-mesh for the optics, 183 bands, k·p interpolation between the k-points): 2.0 min on 4 vCPUs (AMD EPYC)."]}}